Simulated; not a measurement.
{"formula": "La2IrIn8", "space_group": "P4/mmm", "property": "electron–phonon coupling and superconductivity", "method": {"name": "Harmonic phonons and their coupling to the electrons by linear response in r²SCAN, without spin–orbit coupling, and then the isotropic Eliashberg equations, with an assumed μ* of 0.13, the conventional value (arXiv:cond-mat/9604124), which we take at the phonons' root mean square energy", "program": "dft", "known_error": "In our tests on 39 superconductors it gave 0.3 to 5.5 times the measured transition temperature, and typically 1.3 times, on 20 its λ was typically 1.5 times the value inferred from experiment, and a few metals that hardly superconduct, or don't, got transitions of up to 12 K."}, "notes": ["The mesh of phonons stands for a supercell 12 Å wide. The electrons' smearing of 0.4 eV, with which the phonons were calculated, can hide a weak charge-density wave. For the sums over the Fermi surface, the phonons and their coupling were interpolated onto a much denser mesh.", "Spin–orbit coupling is left out, which may matter with Ir.", "A transition temperature of zero means that none was found down to 0.1 K.", "Our own script gets the gap at 0 K, which is Δ and not 2Δ, from the isotropic transition by Mitrović's fit, the coherence length from that gap, and the penetration depth from λ and the plasma energy, as means over directions for a crystal without defects."], "caution": "Some of these results are doubtful; see the notes after them.", "structure": {"cell": {"a": 4.728, "c": 12.422}, "sites": [["La", "2g", 0, 0, 0.3045], ["Ir", "1a", 0, 0, 0], ["In", "2e", 0, 0.5, 0.5], ["In", "2h", 0.5, 0.5, 0.3053], ["In", "4i", 0, 0.5, 0.1181]], "relaxed_in": "r²SCAN", "starting_structure": "a measured one from the Crystallography Open Database"}, "values": {"electron_phonon_coupling_lambda": 0.39, "lambda_by_the_element_that_moves": {"La": 0.06, "Ir": 0.03, "In": 0.29}, "three_lowest_branches_share_of_lambda_percent": 17, "most_strongly_coupled_share_of_the_zone_that_gives_half_of_lambda_percent": 47, "superconducting_temperature_K": 0.14, "superconducting_temperature_at_other_mu_star_K": {"0.10": 0.36, "0.16": 0}, "superconducting_temperature_anisotropic_K": 0.16, "superconducting_temperature_by_mcmillans_formula_K": 0.16, "superconducting_temperature_by_allen_and_dynes_formula_K": 0.16, "superconducting_gap_meV": 0.021, "london_penetration_depth_nm": 51, "coherence_length_nm": 5100, "sommerfeld_coefficient_with_phonon_enhancement_mJ_per_K2_per_mol_of_formula_units": 14, "states_of_both_spins_at_fermi_level_per_eV_per_atom": 0.38, "plasma_energy_eV": 4.5, "root_mean_square_fermi_speed_1e6_m_per_s": 0.73, "coupling_weighted_logarithmic_mean_phonon_energy_meV": 9.8, "coupling_weighted_root_mean_square_phonon_energy_meV": 12, "lambda_times_mean_square_phonon_energy_meV2": 51, "phonon_energy_below_which_half_of_lambda_lies_meV": 9.8, "highest_phonon_energy_meV": 22}, "ground_state": {"method": "r²SCAN", "program": "dft", "energy_above_hull_meV_per_atom": 2, "magnetic_order": "none"}, "notes_on_the_results": {"notes": ["The anisotropic transition temperature is from equations that let the gap vary over the Fermi surface, and follow the density of states away from the Fermi level. At a quarter of that temperature, the middle 90% of the states at the Fermi level have gaps of 0.018 to 0.031 meV, a spread of 52% of their mean. With a transition under 1 K, that spread is unsure, and isn't among the values.", "With an eighth of the points on the mesh for the Fermi surface, λ comes out within 1%, and the transition within 0.1 K. The full mesh's density of states is within 3% of the converged one. The phonons' own mesh wasn't refined. The phonons were calculated directly at none of the wavevectors that would double the primitive cell, so an instability there could be missed."]}, "run_times": {"this_property": ["r²SCAN single point, 2 runs (11 atoms): 9 s (32 k-points) and 21 s (324 k-points) on 4 vCPUs (AMD EPYC).", "r²SCAN relaxation (11 atoms, 128 k-points, 2 steps): 8 s on 16 vCPUs (AMD EPYC).", "r²SCAN DFPT electron–phonon coupling with its ground state, Boltzmann resistivity and Eliashberg equations (11 atoms, 243 k-points, 9-point q-mesh, 4,608-point fine k- and q-mesh): 24 min on 60 vCPUs (Intel Xeon).", "Together these used 24 vCPU-hours."]}}